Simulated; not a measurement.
{"formula": "AgRhO2", "space_group": "R-3m", "property": "point defect", "of": {"defect": "C on O's site"}, "method": {"name": "HSE06 supercell at one k-point, with the atoms held where r²SCAN left them after a search in PBEsol, and corrected for its size", "program": "VASP 6.6.1, with our DFT code for the band gap and the permittivities, and pydefect 0.10.1 for the correction", "known_error": "Only two deep acceptors' levels were checked, which were 0.06 and 0.13 eV deeper than measured."}, "notes": ["Charges from 0 to −2 were calculated, in a supercell of 72 atoms whose images lie 9.9 Å apart. There, at one mean-value k-point, away from Γ, VASP relaxed eight defect structures with PBEsol, and then, with r²SCAN, the best at each charge that the defect held. A relaxation stops, often at its first step in the second functional, once it is predicted to gain under 4 meV more in the first or 8 meV in the second, and that gain is counted. One that runs out of steps may have up to 50 meV left. The size correction (after Kumagai and Oba) uses a static permittivity of 11.8 to 12.4 by axis.", "Only the nearest neighbours are listed, so longer bonds may be left out.", "The remaining notes are on the crystal's structure and ground state.", "r²SCAN puts Cu's and Ag's filled d levels too high, so such a compound's gap is typically 0.8 to 1.5 eV too narrow, and can close."], "caution": "Some of these results are doubtful; see the notes after them.", "values": {"host_band_gap_eV": 2.11, "stable_charges": [0, -1, -2], "further_charges_may_be_stable": true, "transition_levels": [{"charges": "0/-1", "above_valence_band_eV": 1.26, "below_conduction_band_eV": 0.85}, {"charges": "-1/-2", "above_valence_band_eV": 1.81, "below_conduction_band_eV": 0.3}]}, "structure": {"cell": {"a": 3.075, "c": 18.684}, "sites": [["Ag", "3a", 0, 0, 0], ["Rh", "3b", 0, 0, 0.5], ["O", "6c", 0, 0, 0.1126]], "relaxed_in": "r²SCAN", "starting_structure": "a calculated one from the Materials Project"}, "ground_state": {"method": "r²SCAN", "program": "our DFT code", "energy_above_hull_meV_per_atom": 0, "magnetic_order": "none"}, "notes_on_the_results": {"notes": ["VASP then ran HSE06 on three of the defect's structures and on the perfect cell, with the atoms held. Those are the states that were stable in r²SCAN or might become so, and the hybrid hasn't tested any other charge. The valence-band top is the perfect cell's highest level, moved by r²SCAN's step from its k-point to the true top, and the gap of 2.1 eV is HSE06's by our DFT code.", "As the Fermi level rises through the gap, the defect's charge goes from 0 to −1, then −2. (0/−1) lies 1.26 eV above the valence-band top and 0.85 eV below the conduction-band bottom. (−1/−2) lies 1.81 eV above the valence-band top and 0.30 eV below the conduction-band bottom. No positive state was found to be stable in the gap.", "Counting from the valence-band top, the study from r²SCAN's energies, in the same gap, has (0/−1) at 1.52 eV; (−1/−2) at 1.91 eV. Not all of that study's levels are settled.", "At a charge of −2, it has 3 Rh at 1.97 Å and 1 Ag at 2.06 Å, where O had 3 Rh at 2.04 Å and 1 Ag at 2.10 Å. At a charge of −1, with one unpaired electron and 73% of the atoms' spin on three Rh, one Ag and one C, it has 3 Rh at 1.94 Å and 1 Ag at 2.09 Å, where O had 3 Rh at 2.04 Å and 1 Ag at 2.10 Å. At a charge of 0, it has 3 Rh at 1.91 Å and 1 Ag at 2.14 Å, where O had 3 Rh at 2.04 Å and 1 Ag at 2.10 Å.", "At a charge of 0, HSE06 leaves a force of 1.1 eV/Å, net of any in the perfect cell, on an atom, so that state might gain up to some tenths of an eV by relaxing.", "This method has missed carriers that trap themselves on low-spin Co in its oxides, so it may miss one on Rh here, and a level near a band edge may in truth be deeper. No run was made at a positive charge, since the search stops where PBEsol shows no level of the defect's own for more holes, so such a state isn't ruled out. That near the conduction-band bottom, and at so high a charge, (−1/−2) may not lie in the gap at all, given the error of the correction for the cell's size. Not every starting structure settled in the search for a distortion that traps a hole at a charge of −2, so a lower state at a charge of −1 may have been missed."]}, "run_times": {"this_property": ["Our DFT code, r²SCAN single point (4 atoms, 256 k-points): 4 s on 4 vCPUs (AMD EPYC).", "Our DFT code, HSE06 single point with band energies (4 atoms, 432 k-points, bands at 4 k-points): 52 s on 16 vCPUs (AMD EPYC).", "Our DFT code, r²SCAN single point with band energies (4 atoms, 432 k-points, bands at 4 k-points): 4 s on 4 vCPUs (AMD EPYC).", "Our DFT code, r²SCAN DFPT Γ-point phonons, permittivity and Born charges with their ground state (4 atoms, 400 k-points, further k-points of its own for the field's response): 33 s on 4 vCPUs (Intel Xeon).", "pydefect, finite-size charge corrections, 9 runs: 2 to 3 s each on 4 vCPUs, summing to 24 s.", "Its runs, timed or not, include those on the perfect crystal, and the semilocal search for the defect's structures."]}}